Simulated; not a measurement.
{"formula": "YScSe2", "space_group": "R-3m", "property": "orbital make-up of the electronic states", "method": {"name": "r²SCAN, with Löwdin's projections of the states", "program": "our DFT code", "known_error": "In our tests on 61 crystals, our DFT code and VASP agreed within 0.05 eV on a centre and 1 point on a share nine times in ten, but another choice of orbitals often changes a share by 10 to 60% of itself, and typically moves a centre by 0.1 eV, or by 0.3 for an early metal's d and 0.7 for a metal's p."}, "notes": ["Our DFT code projects the states on free atoms' orbitals, made orthogonal by Löwdin's method, and our own script averages over energy, so counts and shares are approximate.", "A shell's centre is the mean energy of the middle 80% of its filled states, over all its element's atoms, and its marks are the means around their 10% and 90% points. Its count includes its share of the bonds, so a formally empty shell has one too.", "Energies are from the Fermi level, and states are counted down to −17 eV. A shell may have gaps between its marks, so its centre is a mean and needn't be a level. Weight in a distant band can pull a mark far out, and the centre too.", "Densities of states are of both spins, and are converged to about 5%, except beside narrow peaks and in dips. Those at the Fermi level are averaged over about 0.1 eV, so beside a steep edge they take in its tail.", "The rest of the states lies in shells that aren't named, such as most elements' outer s, or in no orbital, as between the atoms. Most metals' empty p shells aren't projected on, so their neighbours' counts and shares take in part of that weight.", "The d shells of Y and Sc are wide enough to take in part of the neighbours' states, so their weight in the filled states and at the Fermi level can be too high.", "These states are calculated without spin–orbit coupling, which would split Se 4p."], "caution": "The crystal's structure or ground state is in some doubt; see the notes after the results.", "structure": {"cell": {"a": 3.968, "c": 19.459}, "sites": [["Y", "3a", 0, 0, 0], ["Sc", "3b", 0, 0, 0.5], ["Se", "6c", 0, 0, 0.2448]], "relaxed_in": "r²SCAN", "starting_structure": "a calculated one from the Alexandria database"}, "values": {"filled_shells": {"Y 4d": {"electrons_per_atom": 2.2, "centre_eV": null, "lower_mark_eV": null, "upper_mark_eV": -0.3}, "Sc 3d": {"electrons_per_atom": 2.0, "centre_eV": -3.13, "lower_mark_eV": null, "upper_mark_eV": -0.2}, "Se 4p": {"electrons_per_atom": 4.7, "centre_eV": -5.32, "lower_mark_eV": -6.6, "upper_mark_eV": -4.3}}, "states_at_the_fermi_level_per_eV_per_atom": 0.55, "mean_states_per_eV_per_atom_in_ranges_from_the_fermi_level": {"−1.5 to 0 eV": 0.31, "−0.3 to 0 eV": 0.51, "0 to 0.3 eV": 0.62, "0 to 1.5 eV": 1.11}, "shares_at_the_fermi_level_percent": {"Sc 3d": 52, "Y 4d": 33, "Se 4p": 7, "the rest": 8}, "states_at_the_fermi_level_per_eV_per_atom_of_its_element": {"Y 4d": 0.74, "Sc 3d": 1.16, "Se 4p": 0.072}}, "ground_state": {"method": "r²SCAN", "program": "our DFT code", "energy_above_hull_meV_per_atom": 26, "magnetic_order": "none"}, "notes_on_the_results": {"notes": ["Part of Y 4d lies far down, among the s bands, which pull its lower mark down to −11.4 eV, and can pull its centre too, which comes out at −3.97 eV, so neither is given as a value.", "Part of Sc 3d lies far down, among the s bands, which pull its lower mark down to −8.7 eV, so that isn't given as a value.", "Within 1.5 eV of the Fermi level the density of states, per eV and atom and averaged over about 0.1 eV, is highest (2.03) at +1.35 eV. Within 1.5 eV of the Fermi level it is lowest (0.12) at the lower end of that range.", "The remaining notes are on the crystal's structure and ground state.", "Another structure of this formula, one from Alexandria in space group R3m, lies 13 meV per atom below the crystal."]}, "run_times": {"this_property": ["Our DFT code, r²SCAN single point with density of states (4 atoms, 11×11×11 k-mesh, 19×19×19 k-mesh for the density of states): 11 s on 16 vCPUs (Intel Xeon)."]}}